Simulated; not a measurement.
{"formula": "Cs2Rb3SrBr6", "space_group": "C2/m", "property": "relaxed structure and formation energy", "method": {"name": "r²SCAN+rVV10", "program": "dft"}, "notes": ["The hull is built from a list of measured and predicted phases of these elements, in the same method. Most of those were relaxed by a learned potential and then loosely by DFT, which in a few left the potential's cell as it was.", "The states at the Fermi level are averaged over about 0.1 eV.", "A label such as Rb1 counts that element's sites, in the structure's order.", "The formation energy is relative to bcc Cs, bcc Rb, fcc Sr (ferromagnetic in r²SCAN+rVV10, unlike the real metal; the moments lower that metal by about 8 meV per Sr atom) and solid Br₂.", "Our list of phases has no other structure of this formula, so none was compared."], "values": {"formation_energy_eV_per_atom": -1.906, "energy_above_hull_meV_per_atom": 82, "cohesive_energy_eV_per_atom": 3.15, "band_gap_eV": 0.0, "states_at_fermi_level_per_eV_per_atom": 0.23, "unenhanced_sommerfeld_coefficient_mJ_per_K2_per_mol_of_atoms": 0.55, "density_g_per_cm3": 3.5, "volume_Å3_per_atom": 43.03, "magnetic_order": "none", "dimensions_of_bonding": 3, "is_polar": false, "nearest_neighbours_Å": {"Sr–Br": 3.11, "Rb–Br": 3.46, "Cs–Br": 3.61}, "neighbours": {"Cs": "6 Br (4 at 3.61 and 2 at 3.62 Å) [CsBr₆ octahedron, angles 77 to 97°]", "Rb1": "6 Br (4 at 3.46 and 2 at 3.92 Å) [RbBr₆ octahedron, uneven bonds, angles 77 to 103°]", "Rb2": "6 Br (2 at 3.46, 2 at 3.47 and 2 at 3.84 Å) [RbBr₆ octahedron, uneven bonds, angles 77 to 95°]", "Sr": "6 Br at 3.11 Å [SrBr₆ octahedron]", "Br1": "1 Sr at 3.11 Å, 3 Rb (2 at 3.47 and 1 at 3.92 Å) and 2 Cs at 3.62 Å", "Br2": "1 Sr at 3.11 Å, 3 Rb (2 at 3.46 and 1 at 3.84 Å) and 2 Cs at 3.61 Å"}, "lowest_mixture_of_other_formulas": [{"formula": "RbBr", "space_group": "Pm-3m", "share_of_atoms": 0.458, "formation_energy_eV_per_atom": -1.985, "structure_is_from": "the Materials Project"}, {"formula": "CsBr", "space_group": "Pm-3m", "share_of_atoms": 0.333, "formation_energy_eV_per_atom": -2.06, "structure_is_from": "the Materials Project"}, {"formula": "RbSr2Br5", "space_group": "P2_1/c", "share_of_atoms": 0.167, "formation_energy_eV_per_atom": -2.347, "structure_is_from": "the Materials Project"}, {"formula": "Sr", "share_of_atoms": 0.042}], "energy_above_that_mixture_meV_per_atom": 82}, "structure": {"cell": {"a": 8.702, "b": 14.905, "c": 8.462, "beta": 109.78}, "sites": [["Cs", "4g", 0, 0.1648, 0], ["Rb", "2c", 0, 0, 0.5], ["Rb", "4h", 0, 0.3279, 0.5], ["Sr", "2b", 0, 0.5, 0], ["Br", "4i", 0.2933, 0, 0.2365], ["Br", "8j", 0.2216, 0.3552, 0.2319]], "relaxed_in": "r²SCAN+rVV10", "before_relaxation": {"source": "a calculated one from the Alexandria database", "space_group": "C2/m", "cell": {"a": 8.865, "b": 15.37, "c": 8.725, "beta": 109.59}, "sites": [["Cs", "4g", 0, 0.167, 0], ["Rb", "2c", 0, 0, 0.5], ["Rb", "4h", 0, 0.3361, 0.5], ["Sr", "2b", 0, 0.5, 0], ["Br", "4i", 0.289, 0, 0.2266], ["Br", "8j", 0.2184, 0.3577, 0.2279]]}}, "notes_on_the_results": {"notes": ["DFT reaches this structure both by itself and after a learned potential has taken the relaxation's first steps. No distortion of lower symmetry was looked for, except any that an order of spins or orbitals brings, so the crystal may be unstable against one.", "The RbBr in the mixture lies 3 meV per atom below its usual form, which is in space group Fm-3m (COD 9009737).", "No moments survive from a start with parallel spins.", "Its Fermi level lies about 1.0 eV above a gap of about 4.6 eV, with 1 electron between them for every 12 atoms."], "on_the_method": {"known_error": "On compounds with a large volume per atom in our tests, it missed measured formation enthalpies by 0.06 eV per atom and volumes by 1.7% on average. Its competing phases and elements may have used any of our builds. Put on one zero, their energies agreed within 0.13 meV per atom in nine of ten, but about one magnetic run in fifty ended in another state."}}, "run_times": {"relaxation_and_ground_state": ["The learned potential PET-MAD, first guess at the structure, which DFT may not use (12 atoms): 11 s on 4 vCPUs (Intel Xeon).", "r²SCAN+rVV10 single point, 2 runs (12 atoms): 10 s (36 k-points, light settings) and 22 s (3×3×3 k-mesh, spin-polarised) on 4 vCPUs (Intel Xeon).", "r²SCAN+rVV10 single point, 2 runs (12 atoms, spin-polarised): 5 s (36 k-points, light settings) and 7 s (3×3×3 k-mesh) on 16 vCPUs (Intel Xeon).", "r²SCAN+rVV10 relaxation, 3 runs (12 atoms): from 6 s (3×3×3 k-mesh, 4 steps) to 23 s (100 k-points, 7 steps) on 16 vCPUs (Intel Xeon), summing to 50 s.", "r²SCAN+rVV10 single point with band energies (12 atoms, 96 k-points, bands at 150 k-points): 22 s on 16 vCPUs (Intel Xeon).", "Together these used 25 vCPU-minutes."]}}